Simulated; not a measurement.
{"film": "amorphous HfAl₂O₅", "gas": "O₂", "method": "Plane-wave PAW DFT in VASP 6.6.1, at Γ, in fixed periodic cells with one neutral molecule or atom of the gas. The learned potential PET-MAD-S 1.6, with D3, proposed the sites and paths, and chose the optimiser's steps. It knows no spin, so it was shown N₂ in place of O₂. The search can therefore miss places where O₂ takes an electron from the film or reacts with it. Any structure here was then relaxed on r²SCAN+rVV10's own forces, with a cutoff of 400 eV and VASP's standard PAW datasets for most non-metals. Those settings also gave the vibrations, and leave multiple bonds such as N₂'s about 1% too long. Energies are single points at those structures, with more accurate datasets and a cutoff of 600 eV, in r²SCAN+rVV10, rev-vdW-DF2, PBE0-D3(BJ) and r²SCAN. The last lacks long-range dispersion, and any of them may prefer another site or path than the first's. O₂ is held in its triplet. Energies have no zero-point or thermal term, unless they say so.", "cells": "The film is modelled by 6 periodic cells, with no surface, which were chosen from 8 for a low energy and a wide gap. First the learned potential PET-MAD-S 1.6 quenched them from the melt at a median of about 70 K/ps, with springs to keep hot anions from pairing. r²SCAN, in an earlier build of our DFT code, then aged each by keeping whichever of over 100 local disturbances lowered it, and r²SCAN+rVV10 relaxed it to zero stress. This case tried 5 of them, with their atoms relaxed again in VASP.", "check_against_measurements": "This case has no verdict of its own. r²SCAN+rVV10's medians, with zero-point energy, were compared with measurements by marks that were set beforehand. For He, Ne, H₂, O₂, Ar and N₂ in plain, melt-quenched amorphous SiO₂ they're 0.07 eV from silica glass's heats of solution on average, and five bind too strongly. That passes the mark of 0.1 eV, but is 64% of their mean size, so it shows little more than that they're small. SiO₂ of ordinary density that was built by bond switching does the same.", "known_errors": "These are in r²SCAN+rVV10, with percentages of the values' mean size. A case's cells scatter by 0.12 eV (33%) on average, as a standard deviation, so a median of five is itself rough. In cells of 22 films, nearly all of light elements, eight k-points, relaxing at the final settings, or single points in a second code (our DFT code) each moved the value by at most 0.006 eV (under 2%) on average, as did eight copies of the cell with one molecule, in the learned potential. A harder search from another seed found a site more than 0.05 eV lower in 1 of 30 cells, by 0.38 eV (57% of that one).", "film_alone": {"atoms_in_a_cell": {"Al": 28, "Hf": 14, "O": 70}, "density_g_per_cm3": 5.81, "median_gap_at_Γ_eV": {"r²SCAN+rVV10": 4.54, "rev-vdW-DF2": 3.98, "PBE0-D3(BJ)": 6.43, "r²SCAN": 4.63}}, "definitions": "A cell's energy of solution is that of moving one molecule or atom from the vacuum to the lowest site found in that cell, and is negative where it binds. The gas has to stay whole, with no new covalent bond, though it may bind to a metal's ion, and H₂O, NH₃, HF and H₂ to any cation. The potential relaxed it from dozens of starts in each cell, and r²SCAN+rVV10 from the lowest few of those. A real film also has rare sites that cells so small lack, which could hold the first of a gas more tightly. The gas's vibrations are harmonic, with the film held. One whose force constant is negative or under 0.05 eV/Å² is listed as soft, and is raised to that wherever it's used. The film's strain energy is that of its atoms as they stand, with the gas taken away, minus the relaxed film's. Two of the film's atoms count as bonded up to 0.33 Å beyond their covalent radii's sum, but not a metal to a metal, Si or Ge, nor two cations that only share an edge. A bond is listed as broken or made only if their distance also changes by more than 0.5 Å.", "cells_with_a_value": 5, "doubts": ["Some of these results are doubtful; see the notes after them."], "free_gas_in_r²SCAN+rVV10": {"bonds_Å": [1.224], "wavenumbers_per_cm": [1640]}, "median_energy_of_solution_eV": {"r²SCAN+rVV10": 0.61, "rev-vdW-DF2": 0.75, "PBE0-D3(BJ)": 1.04, "r²SCAN": 0.99}, "methods_with_dispersion_agree": {"on_the_sign": true, "spread_eV": 0.43, "as_a_percent_of_r²SCAN+rVV10's": 70}, "r²SCAN+rVV10's_median_with_the_gas's_zero-point_energy_eV": 0.66, "by_cell": {"cell 1": {"energy_above_the_free_gas_eV": {"r²SCAN+rVV10": 1.35, "rev-vdW-DF2": 1.43, "PBE0-D3(BJ)": 1.7, "r²SCAN": 1.71}, "r²SCAN+rVV10": {"zero-point_energy_above_the_free_gas's_eV": 0.06, "gas's_wavenumbers_per_cm": [130, 150, 200, 230, 350, 1500], "gas's_bonds_Å": [1.234], "nearest_contacts_Å": "O···Al 2.11, O···O 2.46, O···O 2.50, O···O 2.60, O···O 2.61, O···O 2.62", "gas's_Bader_charge": -0.19, "gas's_share_of_its_free_spin": 0.91, "from_its_centre_to_the_untouched_film's_nearest_atom_Å": 1.35, "film's_largest_move_Å": "O 1.72", "film's_strain_energy_eV": 1.05, "part_of_that_which_stays_once_the_film_is_relaxed_without_the_gas_eV": 0.52, "film's_bonds_changed": {"broken": {"Al–O": 6, "Hf–O": 2}, "made": {"Al–O": 5, "Hf–O": 2}}, "gas's_atoms_from_its_centre_Å": "O -0.56 0.27 0.01; O 0.56 -0.27 -0.01", "film's_atoms_within_4_Å_of_that_centre": "Al 2.14 0.85 -0.85; O 0.76 1.27 -1.97; O 0.13 -0.93 2.32; O -0.55 -2.59 -0.42; O 1.61 2.33 0.03; Al -2.29 -1.81 -0.65; Al -0.64 -2.51 1.65; O -2.39 0.78 1.80; O -2.99 -0.20 -0.85; O 3.03 0.21 0.68; O -2.33 -1.84 1.22; Hf 2.13 -1.09 2.22; O 0.69 -1.50 -2.84; Al 0.57 0.20 -3.32; O -2.37 2.41 0.00; O 2.89 -0.76 -1.59; Al 0.63 3.03 -1.40; O 1.23 -2.91 1.55; O -0.16 2.91 2.02; Al -1.87 2.54 1.74; Al -2.19 -0.73 2.77; Al -0.34 -2.84 -2.20; O -1.88 -1.92 -2.51; Al -3.54 0.96 0.44; Al 1.53 2.99 1.65"}}, "cell 2": {"energy_above_the_free_gas_eV": {"r²SCAN+rVV10": 0.61, "rev-vdW-DF2": 0.7, "PBE0-D3(BJ)": 1.04, "r²SCAN": 0.99}, "r²SCAN+rVV10": {"zero-point_energy_above_the_free_gas's_eV": 0.05, "gas's_wavenumbers_per_cm": [130, 150, 180, 210, 280, 1490], "gas's_bonds_Å": [1.237], "nearest_contacts_Å": "O···Hf 2.43, O···O 2.47, O···O 2.59, O···O 2.63, O···O 2.68, O···Hf 2.74", "gas's_Bader_charge": -0.15, "gas's_share_of_its_free_spin": 0.92, "from_its_centre_to_the_untouched_film's_nearest_atom_Å": 0.89, "film's_largest_move_Å": "O 2.81", "film's_strain_energy_eV": 0.6, "part_of_that_which_stays_once_the_film_is_relaxed_without_the_gas_eV": 0.43, "film's_bonds_changed": {"broken": {"Al–O": 3, "Hf–O": 3}, "made": {"Al–O": 5, "Hf–O": 3}}, "gas's_atoms_from_its_centre_Å": "O -0.38 -0.45 -0.19; O 0.38 0.45 0.19", "film's_atoms_within_4_Å_of_that_centre": "O 0.57 -0.67 -2.45; Hf -1.37 0.11 -2.34; O -2.23 1.41 0.69; O -1.65 -0.70 2.05; O 0.70 -0.05 2.76; Hf -0.95 1.19 2.47; O 2.22 -2.11 -0.23; O -0.96 2.17 -2.03; O -0.28 2.88 1.29; O 2.95 0.48 -1.21; O -2.90 -0.83 -1.21; O 2.40 1.73 1.42; O -0.78 -3.03 -1.12; O 0.58 -2.75 1.81; Al -0.27 -1.66 2.98; Al 2.39 0.33 2.47; Hf 1.03 -2.77 -1.80; Al 3.08 1.94 -0.24; Al 2.18 0.19 -2.96; Al -1.89 3.12 0.60; Hf -3.72 0.18 0.25; Al 3.51 -1.20 -1.03; Al 2.41 -2.71 1.47; O 2.05 3.39 -0.45; O 3.29 -1.10 1.96"}}, "cell 3": {"energy_above_the_free_gas_eV": {"r²SCAN+rVV10": 1.52, "rev-vdW-DF2": 1.64, "PBE0-D3(BJ)": 1.98, "r²SCAN": 1.88}, "r²SCAN+rVV10": {"zero-point_energy_above_the_free_gas's_eV": 0.07, "gas's_wavenumbers_per_cm": [180, 240, 250, 310, 370, 1410], "gas's_bonds_Å": [1.249], "nearest_contacts_Å": "O···O 2.21, O···Al 2.25, O···Hf 2.29, O···O 2.42, O···O 2.43, O···O 2.46", "gas's_Bader_charge": -0.4, "gas's_share_of_its_free_spin": 0.8, "from_its_centre_to_the_untouched_film's_nearest_atom_Å": 2.04, "film's_largest_move_Å": "O 0.66", "film's_strain_energy_eV": 0.72, "film's_bonds_changed": {"broken": {"Al–O": 1}}, "gas's_atoms_from_its_centre_Å": "O 0.48 0.25 -0.32; O -0.48 -0.25 0.32", "film's_atoms_within_4_Å_of_that_centre": "O -0.57 -1.80 -1.67; O -1.42 0.87 1.98; Al -1.80 -1.92 -0.39; Hf 1.23 2.41 -0.14; O 1.37 -1.19 2.02; O -0.89 2.65 -0.04; O 0.42 2.02 -1.97; O 2.65 0.94 0.61; O 2.33 -1.71 -0.59; O -2.84 -0.48 -0.66; O -1.63 -2.04 1.48; O 1.78 -0.14 -2.46; Al 1.21 -1.86 -2.11; Al -0.23 -1.71 2.57; O 0.90 2.30 1.90; Al -1.36 2.30 -1.73; Hf -2.95 1.00 0.82; Al 0.02 1.11 3.04; Al 2.78 0.11 2.18; Al 2.41 -2.34 1.09; Hf 3.46 0.04 -1.30; Al 0.93 1.11 -3.43; O -1.88 1.17 -3.00; O -3.17 2.01 -1.04; O -0.43 -0.52 3.88; O 3.09 2.23 -1.19"}}, "cell 4": {"energy_above_the_free_gas_eV": {"r²SCAN+rVV10": 0.18, "rev-vdW-DF2": 0.26, "PBE0-D3(BJ)": 0.79, "r²SCAN": 0.53}, "r²SCAN+rVV10": {"zero-point_energy_above_the_free_gas's_eV": 0.07, "gas's_wavenumbers_per_cm": [210, 240, 300, 340, 500, 1160], "gas's_bonds_Å": [1.335], "nearest_contacts_Å": "O···Al 2.02, O···Hf 2.29, O···O 2.34, O···Hf 2.41, O···O 2.47, O···O 2.49", "gas's_Bader_charge": -0.87, "gas's_share_of_its_free_spin": 0.47, "from_its_centre_to_the_untouched_film's_nearest_atom_Å": 0.75, "film's_largest_move_Å": "O 2.88", "film's_strain_energy_eV": 2.23, "part_of_that_which_stays_once_the_film_is_relaxed_without_the_gas_eV": 0.14, "film's_bonds_changed": {"broken": {"Al–O": 2, "Hf–O": 1}, "made": {"Al–O": 2, "Hf–O": 2}}, "gas's_atoms_from_its_centre_Å": "O 0.07 0.54 -0.39; O -0.07 -0.54 0.39", "film's_atoms_within_4_Å_of_that_centre": "Al 1.59 1.85 -0.66; Hf -1.79 1.82 -0.72; O 0.53 -2.39 -1.16; O -2.71 0.06 -0.16; O 0.78 0.45 2.59; O 2.53 -0.73 0.92; Hf -2.16 -1.17 1.40; Al 2.07 -1.92 -0.37; O -0.06 2.87 -0.44; O -1.77 0.66 2.38; O -0.52 -1.85 2.43; O 2.41 -0.94 -1.88; O -1.74 -2.78 0.20; O -2.00 0.64 -2.53; O 1.96 2.46 1.16; Al 0.93 -1.72 -2.75; Hf 1.54 -1.52 2.61; O 1.88 1.68 -2.45; O 0.36 -0.24 -3.51; O 1.69 -3.02 1.07; O 3.44 1.30 -0.51; Al -0.41 1.40 3.46; Al -0.40 -3.82 -0.58"}}, "cell 5": {"energy_above_the_free_gas_eV": {"r²SCAN+rVV10": 0.54, "rev-vdW-DF2": 0.75, "PBE0-D3(BJ)": 0.81, "r²SCAN": 0.87}, "r²SCAN+rVV10": {"zero-point_energy_above_the_free_gas's_eV": 0.06, "gas's_wavenumbers_per_cm": [90, 180, 190, 230, 260, 1590], "gas's_bonds_Å": [1.225], "nearest_contacts_Å": "O···O 2.51, O···O 2.52, O···O 2.61, O···O 2.61, O···Hf 2.64, O···O 2.72", "gas's_Bader_charge": -0.12, "gas's_share_of_its_free_spin": 0.95, "from_its_centre_to_the_untouched_film's_nearest_atom_Å": 2.19, "film's_largest_move_Å": "O 0.36", "film's_strain_energy_eV": 0.28, "film's_bonds_changed": "none", "gas's_atoms_from_its_centre_Å": "O 0.20 -0.08 0.57; O -0.20 0.08 -0.57", "film's_atoms_within_4_Å_of_that_centre": "O 1.39 2.11 0.23; O -2.27 1.07 0.67; O 2.13 -1.26 -0.96; O -1.88 -2.19 0.30; O 0.76 -2.30 1.60; O -0.46 -1.88 -2.28; Al -2.79 -0.72 0.80; Hf 1.73 1.53 1.99; O 1.32 1.39 -2.41; Al 1.95 -2.52 0.22; O -0.21 1.85 2.61; Al -1.82 1.18 2.42; O -2.08 -0.55 2.46; O -0.99 2.60 -1.75; Al -2.33 2.22 -0.68; Hf 1.45 -1.31 -2.74; Al -0.88 -2.89 1.62; O 1.47 -0.10 3.38; Hf 0.94 3.38 -1.14; O 0.77 -3.75 -0.66; O 3.51 0.59 1.76"}}}, "notes_on_the_results": {"doubts": ["At cell 3's lowest site, the gas has taken 0.4 of an electron, so it's partly an ion, which semilocal functionals tend to favour.", "At cell 3's lowest site, some of the gas's spin has passed to the film.", "At cell 4's lowest site, the gas has taken 0.9 of an electron, so it's partly an ion, which semilocal functionals tend to favour.", "At cell 4's lowest site, some of the gas's spin has passed to the film."]}, "run_times": ["r²SCAN+rVV10 relaxation and vibrations of the free gas, in VASP (2 atoms): 442 s on 16 vCPUs (AMD EPYC).", "single points in r²SCAN+rVV10, then rev-vdW-DF2, then r²SCAN, then PBE0-D3(BJ), in VASP, 16 runs (2 to 114 atoms): 340 to 5,571 s each on 16 vCPUs (AMD EPYC, Intel Xeon).", "r²SCAN+rVV10 relaxation of the film alone, in VASP, 15 runs (112 atoms): 220 to 919 s each on 16 vCPUs (AMD EPYC, Intel Xeon).", "the search for sites and paths with the learned potential PET-MAD-S 1.6, 5 runs (114 atoms): 3,582 to 11,564 s each on 16 vCPUs (AMD EPYC, Intel Xeon).", "r²SCAN+rVV10 relaxation of the gas at a site, in VASP, 11 runs (114 atoms): 526 to 2,211 s each on 16 vCPUs (AMD EPYC, Intel Xeon).", "r²SCAN+rVV10 search for the saddle at a top, in VASP, 32 runs (114 atoms): 674 to 25,465 s each on 16 vCPUs (AMD EPYC, Intel Xeon).", "r²SCAN+rVV10 relaxations from both sides of the highest top, in VASP, 5 runs (114 atoms): 1,386 to 9,023 s each on 16 vCPUs (AMD EPYC, Intel Xeon).", "single points in r²SCAN+rVV10, in VASP, 10 runs (112 atoms): 297 to 445 s each on 16 vCPUs (AMD EPYC, Intel Xeon).", "r²SCAN+rVV10 vibrations of the gas in the held film, in VASP, 10 runs (114 atoms): 1,163 to 2,033 s each on 16 vCPUs (AMD EPYC, Intel Xeon)."]}